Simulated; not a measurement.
{"material": "amorphous Sb₁₁Ge₁₀Se₇₉", "nominal_atomic_percent": {"Ge": 10.0, "Sb": 11.0, "Se": 79.0}, "how_its_cells_were_made": "A learned potential (a NEP) cooled 6 melts of about 100 atoms (starting temperature 1200 K) at 0.7 K/ps, under 0.3 GPa, and another, PET-MAD, annealed them. VASP, in r²SCAN+rVV10 without spin, then relaxed each glass's atoms and volume at 0 K. The melts were cooled under a load, which was chosen to bring six trial glasses near their measured densities. So fast a quench leaves more disorder than a real glass has, and the composition may really crystallise or unmix.", "cell": "Number 1 of 6. One cell's values scatter about the glass's.", "atoms_in_the_cell": {"Ge": 10, "Sb": 10, "Se": 77}, "structure": {"method": "A learned potential's quench, last relaxed in r²SCAN+rVV10 by our DFT code.", "cubic_cell_side_angstrom": 14.374, "positions_angstrom": {"Ge": [[5.98, 12.21, 4.32], [6.67, 11.34, 12.09], [10.35, 8.37, 2.03], [1.11, 4.84, 7.49], [2.09, 12.5, 7.57], [8.47, 8.26, 9.28], [8.43, 2.97, 9.07], [11.24, 8.78, 8.14], [0.88, 13.32, 0.41], [2.05, 5.96, 0.55]], "Sb": [[13.2, 1.22, 10.13], [8.12, 5.62, 1.07], [13.19, 13.93, 6.76], [0.44, 9.39, 8.1], [3.0, 9.27, 0.65], [9.3, 10.59, 4.61], [13.7, 2.78, 5.19], [4.18, 10.4, 9.41], [8.14, 2.1, 5.82], [6.15, 0.16, 9.38]], "Se": [[8.28, 8.1, 11.69], [12.0, 2.83, 11.8], [6.22, 10.77, 6.21], [1.63, 6.85, 6.31], [9.53, 10.33, 8.75], [3.34, 12.92, 9.51], [11.24, 7.79, 14.29], [2.57, 10.61, 6.39], [4.22, 12.1, 2.71], [1.61, 8.92, 2.84], [7.99, 8.14, 1.67], [0.34, 7.45, 1.53], [2.61, 3.33, 6.39], [14.22, 4.89, 3.68], [2.16, 2.54, 13.53], [6.45, 2.9, 7.72], [9.92, 6.82, 8.0], [12.66, 4.98, 11.04], [7.22, 13.73, 7.08], [13.68, 6.18, 12.76], [1.45, 5.03, 9.8], [1.94, 0.07, 6.21], [11.33, 2.96, 4.07], [13.22, 4.16, 7.34], [0.79, 0.32, 11.54], [4.78, 9.93, 11.96], [12.61, 7.57, 4.92], [14.07, 11.25, 0.67], [7.81, 3.78, 12.41], [6.37, 13.06, 13.74], [2.12, 3.65, 1.22], [12.6, 11.73, 11.5], [2.46, 1.59, 8.02], [7.82, 4.36, 4.41], [10.6, 6.93, 3.93], [1.91, 9.28, 10.19], [12.07, 11.54, 13.8], [6.58, 5.55, 13.31], [7.86, 11.95, 2.9], [11.76, 0.05, 1.71], [5.16, 8.94, 5.12], [11.47, 13.64, 10.8], [5.58, 3.79, 4.12], [6.9, 7.46, 4.88], [2.62, 12.3, 13.51], [3.8, 5.24, 9.83], [1.13, 12.57, 3.91], [4.16, 6.92, 0.95], [12.92, 8.48, 9.73], [1.98, 5.57, 4.32], [5.2, 10.27, 1.55], [13.92, 0.49, 13.57], [12.35, 2.27, 2.04], [10.1, 2.9, 7.39], [1.7, 6.25, 12.61], [4.34, 3.05, 10.52], [8.75, 10.21, 12.55], [8.84, 4.81, 10.51], [10.55, 5.55, 0.1], [9.95, 13.04, 5.19], [12.11, 9.6, 6.05], [6.63, 6.15, 6.91], [1.45, 0.04, 2.46], [14.22, 12.17, 8.48], [6.23, 7.73, 8.56], [6.94, 12.05, 9.85], [5.62, 14.31, 5.44], [10.01, 0.27, 0.03], [8.47, 0.98, 10.34], [4.32, 13.93, 13.04], [4.43, 3.01, 12.84], [5.45, 2.45, 2.12], [11.02, 10.53, 2.59], [7.15, 0.91, 2.4], [8.71, 1.96, 0.85], [13.21, 12.68, 4.46], [10.83, 13.01, 7.39]]}}, "density": {"method": "The volume that VASP's r²SCAN+rVV10 gave after the learned potential's quench.", "known_error": "It was about 4% under the measured density in 32 chalcogenide glasses and films.", "g_per_cm3": 4.49}, "thermal_conductivity": {"method": "Calculated by the harmonic theory of Allen and Feldman, in r²SCAN+rVV10 without spin, by our plane-wave PAW DFT code. That relaxed the cell's atoms again at its volume, to 0.003 eV/Å, and found its force constants by perturbation theory, at 300 eV and Γ. They were interpolated to 4×4×4 wavevectors, with the long-ranged forces of the Born charges. A mode's diffusivity sums its couplings to the others by the heat flux, and we gave that sum's delta function a Gaussian's standard deviation of 0.36 meV, which is four spacings of the lower half of the modes. The modes have Bose–Einstein statistics, and the structure is frozen at every temperature. Anharmonicity, the long free paths of sound waves, any electrons' heat and a film's interfaces are left out.", "known_error": "It usually reads low, and it failed its check on changes. For about 35 chalcogenide glasses and films at room temperature, it gave a median of about 0.75 of the measured value, and 0.6 to 1.15 for eight in ten. Most bulk selenides read about 0.7, as did Ge₂Sb₂Te₅, the best-measured film, while one laboratory's films and two Te-rich glasses mostly read high. It followed the changes among bulk Ge–Ga–Se glasses, but among like tellurides it did worse than assuming none. Other temperatures are unchecked, and many such glasses soften or crystallise below 600 K.", "at_300_k_w_per_m_k": 0.133, "along_x_y_and_z_at_300_k_w_per_m_k": [0.127, 0.134, 0.137], "by_temperature_w_per_m_k": {"100 K": 0.123, "150 K": 0.129, "200 K": 0.131, "250 K": 0.132, "300 K": 0.133, "400 K": 0.133, "500 K": 0.134, "600 K": 0.134}}, "dielectric_response": {"method": "Perturbation theory in r²SCAN+rVV10 by our DFT code, on one shifted k-point, with the ions' part from the harmonic modes at Γ. One soft mode can dominate that part in a cell.", "known_error": "These weren't checked against measurements, and defect levels in a quenched cell's gap can inflate them. In 99 chalcogenide cells the electronic constant was a median 6% above that of a method in VASP, and the static one 9%. In this cell, the program warned that the k-points may be too few for this response.", "electronic_dielectric_constant": 7.65, "static_dielectric_constant": 11.4, "mean_born_charges_e": {"Ge": 2.38, "Sb": 2.72, "Se": -0.66}}, "run_times": ["r²SCAN+rVV10 relaxation, perturbation theory with a field and Allen–Feldman sums in our DFT code (97 atoms): 1,259 s on 16 vCPUs (AMD EPYC)."]}